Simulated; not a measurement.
{"formula": "Sr2ZrIrO6", "space_group": "P2_1/c", "property": "electronic permittivity and Born charges", "method": {"name": "HSE06 perturbation theory, with the ions held, on the structure from r²SCAN, in its magnetic order", "program": "dft", "known_error": "In our tests of HSE06 on 15 magnetic insulators, beside four in which it gave no value or didn't finish, the electronic permittivity was typically 6% from the measured one, and no crystal's mean error was much over 10%, except in two compounds of Eu, whose values were 20 and 51% too high, but no tested crystal had a moment on a 4d or 5d metal."}, "notes": ["HSE06, or a U, can also open a gap in a crystal that is really a metal, and an insulator's response then doesn't apply to it.", "The indices and the reflectance, at normal incidence, hold well below the gap and above the vibrations, and the polarisability is by Clausius and Mossotti's relation. A single permittivity is a mean over directions, and the single index and the reflectance follow from the mean electronic permittivity. The principal indices are listed lowest first, and the birefringence is their spread.", "Tensors have x along a and y in the plane of a and b, and a Born tensor is that of the atom at its site's listed position, with a row for each direction of the field. An element's sites are numbered in the structure's order.", "The structure's stability wasn't tested in HSE06.", "The remaining notes are on the crystal's structure and ground state.", "Without a U, r²SCAN can turn an insulating oxide or halide with moments into a metal.", "The magnetic orders were compared without spin–orbit coupling, which is strong on Ir, and can change which is lowest.", "r²SCAN can give a metal moments that are too large, or that the real one lacks, and can choose the wrong order."], "caution": "Some of these results are doubtful; see the notes after them.", "values": {"electronic_permittivity": 5.72, "refractive_index": 2.39, "principal_refractive_indices": [2.339, 2.353, 2.478], "birefringence": 0.139, "reflectance_below_the_gap": 0.168, "electronic_polarisability_Å3_per_formula_unit": 19.0, "electronic_permittivity_tensor": [[5.47, 0, -0.01], [0, 5.54, 0], [-0.01, 0, 6.14]], "born_charges_e": [{"site": "Sr", "mean": 2.56, "tensor": [[2.55, 0.04, -0.02], [-0.25, 2.59, 0.03], [0.01, 0.04, 2.55]]}, {"site": "Zr", "mean": 6.7, "tensor": [[6.65, -0.05, 0.56], [0.61, 6.62, 0.02], [-0.57, 0, 6.83]]}, {"site": "Ir", "mean": 3.98, "tensor": [[3.56, -1.23, -0.01], [-1.15, 3.87, 0.36], [0.19, 0.02, 4.51]]}, {"site": "O1", "mean": -2.7, "tensor": [[-1.64, 0.11, -0.09], [0.07, -1.56, -0.06], [0.08, 0.05, -4.89]]}, {"site": "O2", "mean": -2.47, "tensor": [[-2.85, 1.43, -0.13], [1.25, -2.98, 0.11], [0.13, -0.03, -1.57]]}, {"site": "O3", "mean": -2.74, "tensor": [[-3.16, -1.74, -0.03], [-1.8, -3.29, 0.12], [-0.04, 0.13, -1.76]]}]}, "structure": {"cell": {"a": 5.71, "b": 5.683, "c": 9.857, "beta": 125.31}, "sites": [["Sr", "4e", 0.2541, 0.0166, 0.751], ["Zr", "2a", 0, 0, 0], ["Ir", "2d", 0.5, 0, 0.5], ["O", "4e", 0.2026, 0.0052, 0.2547], ["O", "4e", 0.2588, 0.7226, 0.027], ["O", "4e", 0.3046, 0.2316, 0.0271]], "relaxed_in": "r²SCAN", "starting_structure": "a guess, made by putting other elements into another crystal's structure, and relaxing or resizing it with learned potentials"}, "ground_state": {"method": "r²SCAN", "program": "dft", "energy_above_hull_meV_per_atom": 0, "magnetic_order": "ferromagnetic"}, "notes_on_the_results": {"notes": ["The crystal has no gap in r²SCAN, and a separate run found one of 1.07 eV in HSE06. That gap is without spin–orbit coupling, which could narrow or close it.", "Where the gap without exact exchange is narrow or closed, as it is here, HSE06's electronic permittivity can be far off.", "The remaining notes are on the crystal's structure and ground state.", "Spin–orbit coupling takes the ground state's largest spin moment from 0.46 to 0.23 μB."]}, "run_times": {"this_property": ["HSE06 single point (20 atoms, 36 k-points, spin-polarised): 4.1 min on 16 vCPUs (Intel Xeon).", "HSE06 DFPT permittivity and Born charges with their ground state (20 atoms, 36 k-points, further k-points of its own for the field's response, spin-polarised): 39 min on 32 vCPUs (Intel Xeon).", "Together these used 22 vCPU-hours."]}}